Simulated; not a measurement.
{"formula": "BaSm2Ti3O10", "space_group": "Cmcm", "property": "phonon spectrum", "method": {"name": "harmonic phonons by finite displacements in r²SCAN", "program": "Our DFT code for the forces and phonopy 4.13 for the interpolation, with our own scripts for the force constants and sums", "known_error": "In our tests of r²SCAN, 11 of 136 crystals with a measured structure had an imaginary mode, and in 7 crystals whose lowest mode was at 20i to 73i cm⁻¹, VASP's lay within 9 cm⁻¹ of it."}, "notes": ["The force constants are from frozen waves at 6 distinct wavevectors, on a superlattice that is at least 7 Å across.", "The LO–TO splitting is from Born charges and ε∞ found by perturbation theory in our DFT code with r²SCAN.", "The optical frequencies at Γ are without the shift of the longitudinal modes.", "The zone's boundary is listed only where a wave doubles the cell.", "The dispersion's lines are in the reciprocal axes of the conventional cell, and run from Γ up to the wave that doubles the primitive cell. A point with * is interpolated, which is least sure for the lowest branches, and can make a real mode imaginary. At ζ = 0 the longitudinal modes have their shift for that direction. On a superlattice under 10 Å across, a low mode with * can be off by half or more, as one was in our test of HfVGe. Only the lowest and the highest modes are listed, and … stands for the rest.", "A negative frequency is an imaginary one.", "Wavevectors q are in the reciprocal axes of the conventional cell. After ≡ comes the shortest equivalent one.", "Our tests of these vibrations against measurement had no crystal with a partly filled 4f shell in the core.", "The remaining notes are on the crystal's structure and ground state.", "Sm is calculated as trivalent, with its 4f electrons held in the core, so their moment and levels are left out. Its PAW file is pslibrary's, regenerated with an added f projector that was set by agreement with VASP.", "Sm's empty 4f level may really lie below the conduction band, and narrow the gap.", "The gap in r²SCAN is usually too narrow, unless a real 4f level lies inside it."], "caution": "Some of these results are doubtful; see the notes after them.", "structure": {"cell": {"a": 3.88, "b": 28.057, "c": 7.603}, "sites": [["Ba", "4c", 0, 0.2565, 0.25], ["Sm", "4c", 0, 0.4273, 0.25], ["Sm", "4c", 0, 0.5805, 0.25], ["Ti", "4a", 0, 0, 0], ["Ti", "8f", 0, 0.1454, 0.5053], ["O", "4b", 0, 0.5, 0], ["O", "4c", 0, 0.1472, 0.25], ["O", "4c", 0, 0.8787, 0.25], ["O", "4c", 0, 0.9812, 0.25], ["O", "8f", 0, 0.0664, 0.0599], ["O", "8f", 0, 0.2068, 0.5481], ["O", "8f", 0, 0.3705, 0.008]], "relaxed_in": "r²SCAN", "starting_structure": "a calculated one from the Materials Project"}, "values": {"has_imaginary_modes": true, "most_imaginary_frequency_cm-1": -131, "most_imaginary_at": "q = (1/2, 1/2, 0)", "highest_frequency_cm-1": 878, "optical_frequencies_at_gamma_cm-1": [-74, 45, 67, 71, 72, 74, 75, 82, 87, 88, 90, 92, 99, 109, 119, 143, 143, 144, 145, 158, 160, 161, 165, 166, 170, 174, 180, 185, 203, 209, 218, 219, 222, 231, 238, 238, 255, 256, 265, 269, 277, 280, 281, 290, 292, 296, 298, 299, 301, 304, 307, 317, 323, 329, 346, 348, 349, 352, 362, 374, 375, 386, 392, 395, 397, 406, 449, 470, 475, 504, 504, 511, 513, 518, 526, 531, 536, 540, 549, 549, 554, 562, 564, 582, 609, 653, 679, 685, 745, 789, 792, 830, 875], "highest_longitudinal_frequency_at_gamma_cm-1": 878, "frequencies_at_zone_boundary_cm-1": {"q = (1/2, 1/2, 0)": [-131, -106, -74, 48, 52, 68, 73, 74, 98, 99, 104, 106, 110, 111, 123, 125, 127, 128, 129, 139, 139, 159, 160, 169, 172, 175, 197, 203, 206, 211, 227, 236, 241, 247, 254, 256, 258, 265, 269, 272, 283, 285, 290, 297, 301, 310, 313, 315, 316, 330, 344, 345, 345, 362, 383, 385, 397, 403, 407, 414, 420, 420, 430, 445, 449, 450, 458, 459, 460, 461, 468, 470, 477, 479, 484, 513, 513, 520, 524, 525, 530, 531, 538, 549, 553, 574, 660, 660, 694, 694, 784, 789, 802, 803, 806, 821], "q = (1/2, 1/2, 1/2)": [-86, -86, 45, 45, 65, 65, 69, 69, 90, 90, 94, 94, 104, 104, 117, 117, 130, 130, 135, 135, 148, 148, 181, 181, 200, 200, 220, 220, 233, 233, 240, 240, 246, 246, 253, 253, 271, 271, 276, 276, 285, 285, 291, 291, 302, 302, 316, 316, 343, 343, 345, 345, 374, 374, 392, 392, 395, 395, 402, 402, 407, 407, 419, 419, 423, 423, 445, 445, 448, 448, 466, 466, 486, 486, 506, 506, 517, 517, 524, 524, 529, 529, 551, 551, 560, 560, 684, 684, 687, 687, 795, 795, 802, 802, 816, 816], "q = (1, 0, 0) ≡ (0, 1, 0)": [-74, 25, 32, 39, 52, 52, 71, 72, 75, 75, 80, 80, 86, 92, 94, 97, 125, 131, 139, 140, 142, 144, 159, 159, 164, 166, 168, 174, 178, 178, 189, 205, 210, 218, 227, 227, 229, 233, 240, 255, 258, 268, 268, 274, 281, 288, 288, 290, 294, 301, 302, 302, 304, 308, 308, 324, 329, 346, 346, 351, 352, 362, 375, 384, 392, 395, 396, 397, 406, 466, 486, 487, 504, 512, 514, 515, 518, 526, 531, 536, 544, 549, 549, 554, 562, 562, 582, 653, 680, 685, 735, 745, 785, 795, 876, 878], "q = (0, 0, 1/2)": [53, 53, 67, 67, 68, 68, 74, 74, 82, 82, 82, 82, 89, 89, 113, 113, 117, 117, 139, 139, 148, 148, 149, 149, 159, 159, 171, 171, 200, 200, 217, 217, 235, 235, 246, 246, 248, 248, 254, 254, 261, 261, 265, 265, 285, 285, 292, 292, 295, 295, 316, 316, 326, 326, 331, 331, 343, 343, 348, 348, 351, 351, 375, 375, 393, 393, 405, 405, 449, 449, 466, 466, 480, 480, 520, 520, 530, 530, 542, 542, 547, 547, 574, 574, 579, 579, 614, 614, 724, 724, 733, 733, 808, 808, 828, 828], "q = (1, 0, 1/2) ≡ (0, 1, 1/2)": [54, 54, 64, 64, 68, 68, 72, 72, 81, 81, 88, 88, 89, 89, 113, 113, 121, 121, 138, 138, 148, 148, 148, 148, 159, 159, 170, 170, 199, 199, 217, 217, 235, 235, 247, 247, 248, 248, 257, 257, 258, 258, 262, 262, 283, 283, 292, 292, 297, 297, 317, 317, 326, 326, 331, 331, 340, 340, 346, 346, 356, 356, 374, 374, 393, 393, 405, 405, 453, 453, 462, 462, 481, 481, 520, 520, 528, 528, 541, 541, 547, 547, 574, 574, 579, 579, 614, 614, 726, 726, 733, 733, 809, 809, 828, 828]}, "dispersion_cm-1": {"(ζ, 0, 0)": {"ζ = 0": [-74, 0, 0, 0, 45, 67, 71, 72, 74, 75, 83, 88, 88, 90, 92, 99, 109, 119, "…", 745, 789, 792, 830, 875], "ζ = 1/2*": [-131, -106, -74, 48, 53, 66, 73, 75, 98, 99, 104, 106, 110, 111, 123, "…", 788, 802, 803, 806, 821], "ζ = 1": [-74, 24, 32, 39, 51, 52, 71, 72, 75, 75, 80, 80, 86, 92, 94, "…", 745, 785, 795, 876, 878]}, "(0, ζ, 0)": {"ζ = 0": [-74, 0, 0, 0, 45, 67, 71, 72, 74, 75, 83, 87, 90, 92, 99, 109, 118, "…", 745, 789, 792, 875, 878], "ζ = 1/2*": [-74, 16, 20, 31, 44, 58, 71, 72, 77, 78, 79, 86, 89, 91, 98, "…", 745, 787, 794, 876, 878], "ζ = 1": [-74, 25, 32, 39, 51, 52, 71, 72, 75, 75, 80, 80, 86, 92, 94, 97, "…", 745, 785, 795, 876, 878]}, "(0, 0, ζ)": {"ζ = 0": [0, 0, 0, 45, 63, 67, 71, 74, 75, 78, 87, 88, 88, 90, 92, 99, 109, 119, "…", 745, 790, 792, 830, 875], "ζ = 1/4*": [38, 41, 53, 58, 68, 71, 72, 74, 75, 79, 81, 87, 90, 90, 92, "…", 745, 797, 800, 824, 859], "ζ = 1/2": [53, 53, 67, 67, 68, 68, 74, 74, 82, 82, 82, 82, 89, 89, 113, 113, 117, 117, 139, 139, 148, 148, 149, 149, 159, 159, 171, 171, 200, 200, "…", 614, 614, 724, 724, 733, 733, 808, 808, 828, 828]}}, "density_of_states": {"bin_width_cm-1": 50, "percent_of_modes": [2, 10, 8, 7, 9, 11, 10, 7, 6, 6, 8, 4, 1, 2, 1, 3, 3, 0], "percent_imaginary": 1.7}, "mean_frequency_cm-1": null, "zero_point_energy_meV_per_atom": null, "vibrational_entropy_J_per_K_mol_atoms": null, "isochoric_heat_capacity_J_per_K_mol_atoms": null}, "ground_state": {"method": "r²SCAN", "program": "our DFT code", "energy_above_hull_meV_per_atom": 18, "magnetic_order_without_4f_moments": "none"}, "notes_on_the_results": {"notes": ["There are imaginary modes at 4 of the 6 wavevectors that were calculated. The lowest calculated mode is 131i cm⁻¹ at q = (1/2, 1/2, 0). It has 87% of its kinetic energy on O and 12% on Sm. O moves furthest. So the crystal would distort at 0 K, unless zero-point motion prevents it. Heat can make such a structure stable, which harmonic phonons can't show.", "The sums over the modes don't count as values, since they need every mode to be real. With every imaginary mode, which is 1.7% of all, taken as a real one of the same size, the sums over the zone give a mean frequency of 339 cm⁻¹, a zero-point energy of 63.0 meV per atom, and at 298 K an entropy of 21.6 and a heat capacity of 19.5 J/(K·mol of atoms)."]}, "run_times": {"this_property": ["Our DFT code, r²SCAN single point, 139 runs: from 20 s (32 atoms, 80 k-points) to 1.9 min (64 atoms, 40 k-points) on 16 vCPUs, summing to 2.7 h.", "Our DFT code, r²SCAN DFPT permittivity and Born charges with their ground state (32 atoms, 60 k-points, 120-point k-mesh for the field's response in a reduced basis): 9.6 min on 16 vCPUs (AMD EPYC).", "phonopy, phonon spectrum and thermal properties from given force constants (32 atoms): 11 s on 4 vCPUs (AMD EPYC).", "phonopy, phonon density of states from given force constants (32 atoms): 5 s on 4 vCPUs (AMD EPYC).", "phonopy, phonon dispersion from given force constants (32 atoms): 2 s on 4 vCPUs (AMD EPYC).", "Together these used 46 vCPU-hours."]}}